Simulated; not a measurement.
{"formula": "FeC4O4·2H2O", "space_group": "R-3", "property": "electric field gradients and quadrupole couplings", "method": {"name": "r²SCAN+U+rVV10 (U = 2.5 eV on Fe)", "program": "dft", "known_error": "In our tests on 74 crystals, none a known magnet or with a U, 83 quadrupole couplings lay typically 10% from the measured ones, but small ones can be far off, and in four salts with nearly degenerate d orbitals Fe's Mössbauer splittings were mostly 1.6 to 3 times too large."}, "notes": ["The gradients are for atoms at rest. Vzz is the tensor's principal value of largest size. A coupling is the size of eQVzz/h, for the isotope's tabulated quadrupole moment Q (Stone, IAEA, INDC(NDS)-0833, 2021). A site's number counts its element's sites in the structure's order.", "The gradients are those of the magnetic state, whose order, uneven filling of the orbitals or slight distortion can give a site a gradient or an asymmetry that the structure's symmetry forbids. Where it makes a site's atoms differ, the largest is given. An NQR line leaves out the hyperfine field of that order, which would split it.", "Our tests had no ²H. Where water or a CH₃, NH₃ or NH₄ group turns, a measured coupling is an average, and can be far smaller.", "The remaining notes are on the crystal's structure and ground state.", "In our tests on oxides, the gap in r²SCAN with a U missed measured ones by 0.5 eV on average, and was about as often too wide as too narrow.", "r²SCAN+U+rVV10 can choose the wrong magnetic order, or give one to a crystal that really has none."], "caution": "Some of these results are doubtful; see the notes after them.", "values": {"sites": {"Fe": {"Vzz_1e21_V_per_m2": 17.0, "asymmetry": 0.15}, "H1": {"Vzz_1e21_V_per_m2": 3.27, "asymmetry": 0.13, "isotope": "2H", "quadrupole_coupling_size_MHz": 0.226, "highest_NQR_line_MHz": 0.177}, "H2": {"Vzz_1e21_V_per_m2": 3.28, "asymmetry": 0.13, "isotope": "2H", "quadrupole_coupling_size_MHz": 0.227, "highest_NQR_line_MHz": 0.178}, "C1": {"Vzz_1e21_V_per_m2": 3.24, "asymmetry": 0.59}, "C2": {"Vzz_1e21_V_per_m2": 3.26, "asymmetry": 0.58}, "O1": {"Vzz_1e21_V_per_m2": -13.2, "asymmetry": 0.71, "Vzz_axis": "at 84° to the line to its nearest atom, an H", "isotope": "17O", "quadrupole_coupling_size_MHz": 8.18, "highest_NQR_line_MHz": 2.27}, "O2": {"Vzz_1e21_V_per_m2": -11.1, "asymmetry": 0.87, "Vzz_axis": "at 88° to its shortest bond (to C)", "isotope": "17O", "quadrupole_coupling_size_MHz": 6.89, "highest_NQR_line_MHz": 1.86}, "O3": {"Vzz_1e21_V_per_m2": -11.3, "asymmetry": 0.87, "Vzz_axis": "at 88° to its shortest bond (to C)", "isotope": "17O", "quadrupole_coupling_size_MHz": 6.99, "highest_NQR_line_MHz": 1.89}}}, "structure": {"cell": {"a": 11.507, "c": 14.278}, "sites": [["Fe", "9d", 0.5, 0, 0.5], ["H", "18f", 0.0239, 0.2267, 0.039], ["H", "18f", 0.0626, 0.1718, 0.1297], ["C", "18f", 0.0296, 0.4324, 0.9791], ["C", "18f", 0.0571, 0.5647, 0.9468], ["O", "18f", 0.0125, 0.8336, 0.9067], ["O", "18f", 0.0168, 0.6184, 0.3785], ["O", "18f", 0.0251, 0.8187, 0.2156]], "relaxed_in": "r²SCAN+U+rVV10 (U = 2.5 eV on Fe)", "starting_structure": "a measured one from the Crystallography Open Database"}, "ground_state": {"method": "r²SCAN+U+rVV10", "program": "dft", "energy_above_hull_meV_per_atom": 213, "magnetic_order": "ferrimagnetic", "kind_of_order_is_decided_in_this_method": false}, "notes_on_the_results": {"notes": ["By Löwdin's projections, O1's p orbital along the axis of Vzz holds 1.94 electrons, and the two across it 1.59 each on average; O2's p orbital along the axis of Vzz holds 1.80 electrons, and the two across it 1.53 each on average; O3's p orbital along the axis of Vzz holds 1.80 electrons, and the two across it 1.53 each on average. These counts move charge from anions to cations, so they compare only between sites with like neighbours, and to about 0.03 electron. In our tests such counts followed large changes of a gradient, but not always those of about 10%.", "Where the asymmetry is near 1, Vzz's sign and axis say little.", "The remaining notes are on the crystal's structure and ground state.", "The magnetic order is undecided, since the lowest states are too close to rank with confidence.", "The gap depends on the order: in r²SCAN+U+rVV10 and on the same k-points, another state, with opposed spins and no net moment, has a gap that is 0.18 eV wider.", "The electrons with a U may settle in several states, and this is the lowest that a search found in this cell."]}, "run_times": {"this_property": ["r²SCAN+U+rVV10 single point with electric field gradients (45 atoms, 100 k-points, spin-polarised): 2.6 min on 16 vCPUs (AMD EPYC).", "r²SCAN+U+rVV10 single point (45 atoms, 100 k-points, spin-polarised): 3.6 min on 16 vCPUs (AMD EPYC).", "Together these used 99 vCPU-minutes."]}}